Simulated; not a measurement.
{"formula": "RbZnAuSe2", "space_group": "Cmme", "property": "band gap", "method": {"name": "HSE06, without phonons or spin–orbit coupling, but for the values that name the coupling", "program": "dft", "known_error": "In our tests on 150 semiconductors to which it gave 1 to 4 eV, HSE06 missed the measured gap by 0.3 eV on average, and was up to about 1 eV too narrow in ionic ones."}, "notes": ["The change that spin–orbit coupling makes to the gap is from HSE06 made self-consistent with it.", "In our tests on 16 gaps under 4 eV, HSE06 with the coupling was 0.2 eV narrower than measured on average, and it can be 1 eV narrower in an ionic crystal."], "values": {"band_gap_eV": 2.43, "gap_type": "direct", "valence_top_at": "Γ", "conduction_bottom_at": "Γ", "least_direct_gap_eV": 2.43, "band_gap_with_spin_orbit_eV": 2.35, "least_direct_gap_with_spin_orbit_eV": 2.35}, "structure": {"cell": {"a": 6.135, "b": 13.395, "c": 6.544}, "sites": [["Rb", "4g", 0, 0.25, 0.2673], ["Zn", "4a", 0.25, 0, 0], ["Au", "4d", 0, 0, 0.5], ["Se", "8m", 0, 0.1084, 0.7991]], "relaxed_in": "r²SCAN+rVV10", "starting_structure": "a calculated one, made by putting other elements into a structure from the Materials Project or the Crystallography Open Database and relaxing it with the learned potential PET-OMat"}, "ground_state": {"method": "r²SCAN+rVV10", "program": "dft", "energy_above_hull_meV_per_atom": 9, "band_gap_eV": 1.89, "band_gap_with_spin_orbit_eV": 1.81, "magnetic_order": "none"}, "run_times": {"this_property": ["HSE06 single point with band energies (10 atoms, 36 k-points, bands at 3 k-points): 10 s on 16 vCPUs (AMD EPYC).", "HSE06 single point (10 atoms, 3×3×3 k-mesh): 21 s on 16 vCPUs (Intel Xeon).", "HSE06+SOC single point (10 atoms, 3×3×3 k-mesh): 36 s on 16 vCPUs (AMD EPYC).", "Together these used 18 vCPU-minutes."]}}